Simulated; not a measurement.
{"material": "amorphous In₁₃Se₈₇", "family": "selector and phase-change alloys", "design": {"base": "Se", "second": "In", "second_percent": 13, "third": null, "third_percent": 0, "fourth": null, "fourth_percent": 0}, "nominal_atomic_percent": {"In": 13.0, "Se": 87.0}, "method": "One cell of this glass. A learned potential (a NEP) made a melt of about 100 atoms at 1400 K. The DFT code then cooled it on r²SCAN+rVV10's own forces, from 1200 to 300 K at 14 K/ps under 0.3 GPa, at Γ, with large-core PAW datasets, a cutoff of 300 eV, a smearing of 0.15 eV, steps of 10 fs and a loose convergence of the electrons. It then relaxed the atoms and the volume at 0 K, with its usual datasets. One cell's values scatter about the glass's. The load was chosen to bring six trial glasses near their measured densities when a learned potential cooled them. So fast a quench leaves more disorder than a real glass has, and the composition may really crystallise or unmix. The DFT code calculated the cells in r²SCAN+rVV10 at Γ, without spin. A cell counts as relaxed if no force is over 0.15 eV/Å. A learned potential proposes how the ions follow a strain or a field, and directions in which it slides are pinned. That can leave one cell's modulus a fifth too high. The moduli are Voigt's averages, an upper bound. Neighbours are counted within 0.4 Å of the sum of their covalent radii but not across four-membered rings, and their means are over the atoms. The mean bond length averages each kind of bond's median. The formation energy is from the elements' crystals, in the same build and at the same cutoff but on their own k-meshes, with no correction. The electrons' responses are plain r²SCAN's. ε∞ and the Born charges are by perturbation theory, on a shifted 2×2×2 mesh. The spectrum is the DFT code's, of independent electrons on a 2×2×2 mesh, with the empty bands raised by HSE06's shift. Tauc's line is fitted where α is 100,000 to 400,000 per cm. The index is at 1550 nm, from that spectrum alone. The index leaves out the defects' absorption, below the Tauc gap or under 0.25 eV in r²SCAN. From that cut up to the foot of the range of Tauc's fit, or to 0.2 eV above the cut if that is higher, ε₂ is capped by a curve of Tauc's form, (1 − cut/E)², which is scaled to meet the spectrum there, so that ε₂ falls to zero with no step. That shape is a choice. The cut, and the share of ε₂ that the cap keeps, are the whole glass's. A nearly gapless cell's index can be a fifth from the others'.", "check_against_measurements": "None of these values has been checked against measurements.", "atoms_in_the_cell": {"In": 12, "Se": 85}, "density_g_per_cm3": 4.622, "youngs_modulus_gpa": null, "mean_coordination": 2.454, "mean_bond_length_angstrom": 2.495, "formation_energy_ev_per_atom": -0.104, "static_dielectric_constant": 11.599, "refractive_index": 2.714, "tauc_gap_ev": 1.458, "bulk_modulus_gpa": null, "shear_modulus_gpa": null, "electronic_dielectric_constant": 7.617, "hse06_gap_between_levels_at_gamma_ev": 1.555, "failures": [], "structure_relaxed_by_dft": {"cubic_cell_side_angstrom": 14.271, "positions_angstrom": {"In": [[0.075, 12.866, 12.258], [12.834, 9.109, 3.991], [11.775, 9.849, 14.256], [2.661, 0.894, 13.63], [3.577, 4.749, 13.6], [13.3, 6.342, 1.898], [12.179, 4.838, 8.525], [4.557, 8.539, 12.549], [11.93, 14.246, 0.024], [1.102, 11.476, 1.208], [10.03, 2.372, 3.112], [13.146, 8.453, 7.583]], "Se": [[3.975, 5.085, 1.848], [2.733, 3.228, 2.558], [12.31, 1.269, 3.68], [4.28, 10.533, 6.753], [7.787, 10.826, 8.035], [9.458, 9.481, 8.985], [6.497, 5.526, 13.424], [5.423, 7.006, 6.791], [11.227, 0.088, 8.18], [12.146, 4.571, 0.421], [4.24, 0.135, 1.324], [0.244, 13.963, 0.665], [7.376, 5.384, 11.141], [9.688, 3.9, 8.909], [4.925, 12.628, 7.557], [3.331, 10.165, 0.202], [5.46, 12.207, 12.379], [0.635, 3.081, 11.346], [9.806, 3.303, 6.662], [11.365, 8.248, 2.03], [12.615, 2.925, 11.351], [6.729, 1.386, 8.656], [4.844, 2.499, 12.772], [1.507, 14.072, 4.057], [4.607, 8.7, 3.472], [6.312, 2.993, 3.552], [1.046, 9.399, 2.951], [8.669, 2.174, 11.656], [1.944, 10.614, 6.807], [10.161, 5.646, 14.133], [1.832, 10.647, 9.207], [5.009, 10.372, 1.814], [2.982, 6.591, 11.925], [14.113, 11.821, 9.53], [12.192, 14.196, 11.73], [2.438, 13.598, 11.616], [8.107, 8.069, 4.564], [14.149, 10.412, 13.331], [10.275, 2.023, 0.41], [0.413, 14.071, 8.79], [9.956, 9.151, 12.615], [8.022, 0.343, 10.293], [1.146, 7.731, 1.284], [9.982, 4.906, 3.552], [5.091, 10.468, 10.856], [4.573, 6.774, 8.975], [0.843, 5.447, 8.884], [0.336, 7.849, 10.817], [13.559, 6.507, 12.456], [10.777, 12.128, 1.111], [6.523, 7.332, 10.234], [6.934, 5.226, 6.594], [1.237, 3.162, 13.71], [7.534, 11.658, 4.386], [5.662, 3.414, 5.757], [11.15, 6.777, 6.904], [2.974, 0.954, 5.6], [3.125, 12.93, 2.794], [9.313, 7.211, 8.383], [8.78, 9.949, 3.352], [7.322, 11.643, 13.679], [8.785, 12.095, 6.306], [12.771, 10.476, 6.098], [9.645, 0.873, 6.7], [13.162, 6.36, 4.59], [0.602, 4.035, 3.101], [4.941, 14.04, 5.664], [8.112, 1.492, 13.86], [4.094, 3.111, 10.584], [1.025, 3.359, 7.779], [10.422, 11.161, 11.509], [6.58, 7.767, 13.997], [8.622, 5.066, 1.664], [13.274, 13.9, 6.964], [12.324, 11.952, 2.984], [1.102, 5.641, 4.94], [11.9, 5.389, 11.189], [6.364, 7.193, 3.239], [7.811, 1.165, 3.654], [13.138, 3.195, 6.81], [9.206, 12.764, 12.832], [4.472, 1.181, 9.372], [1.228, 7.286, 7.318], [11.314, 13.531, 4.414], [12.683, 8.993, 10.053]]}}, "notes_on_the_results": {"why_null": "Values of youngs_modulus_gpa, bulk_modulus_gpa and shear_modulus_gpa that aren't known to be sound are left out."}, "run_times": ["melt and quench on a learned NEP in LAMMPS, and an anneal on PET-MAD-S 1.6, of which only 4 hot melts are used here, 6 runs (97 to 104 atoms): 755 to 1,123 s each on 4 vCPUs (AMD EPYC).", "r²SCAN+rVV10 dynamics in the DFT code, for one of a quench's four stages, 16 runs (97 to 104 atoms): 151 to 225 s each on one H100.", "r²SCAN+rVV10 relaxation, 4 runs (97 to 104 atoms): 164 to 282 s each on 8 vCPUs (AMD EPYC, Intel Xeon).", "r²SCAN optical spectrum and HSE06 levels in the DFT code, 4 runs (97 to 104 atoms): 129 to 175 s each on 16 vCPUs (AMD EPYC, Intel Xeon).", "r²SCAN+rVV10 elastic constants in the DFT code, with the ions' moves proposed by the learned potential PET-MAD-S 1.6, 3 runs (97 to 104 atoms): 203 to 677 s each on 16 vCPUs (AMD EPYC, Intel Xeon).", "r²SCAN response to a field in the DFT code, 3 runs (97 to 104 atoms): 20 to 21 s each on one H100.", "r²SCAN+rVV10 force constants in the DFT code, along moves proposed by the learned potential PET-MAD-S 1.6, 3 runs (97 to 104 atoms): 170 to 185 s each on 16 vCPUs (AMD EPYC, Intel Xeon).", "elastic constants in the DFT code, with no result: 189 s on 16 vCPUs (AMD EPYC)."]}